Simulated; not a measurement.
{"formula": "TaCoRuSn", "space_group": "F-43m", "property": "relaxed structure and formation energy", "method": {"name": "r²SCAN", "program": "dft", "known_error": "On alloys and other crystals with few anions or none in our tests, it missed measured formation enthalpies by 0.05 eV per atom and volumes by 1.5% on average. Its competing phases and elements may have used any of our builds. Put on one zero, their energies agreed within 0.13 meV per atom in nine of ten, but about one magnetic run in fifty ended in another state."}, "notes": ["A learned potential took the relaxation's first steps, and DFT finished it. No distortion of lower symmetry was looked for, except any that an order of spins or orbitals brings, so the crystal may be unstable against one.", "The values with spin–orbit coupling rest on a further run, with no atom moved and the spins started along c. All the others leave it out.", "The hull is built from a list of measured and predicted phases of these elements, in the same method. Most of those were relaxed by a learned potential and then loosely by DFT, which in a few left the potential's cell as it was.", "In our tests the cohesive energies of 22 transition metals missed by 0.4 eV per atom on average, and a compound carries its elements' errors in proportion.", "Our list of phases has no other structure of this formula, so none was compared.", "r²SCAN puts the magnetic metals Cr, Fe and Co too low in energy beside many of their compounds, so one that has been made can seem unstable, most of all where that element is among its competing phases. In our tests, the formation energies of CoSb, Co₂P, Zr₂Co, HfCo₂, FeGe, FeSi and Cr₃Si lay about 0.1 to 0.2 eV per atom above measured ones, but those of Pt's alloys with Cr or Fe (CrPt₃, FePt, FePt₃ and Fe₃Pt) lay about as far below.", "In an intermetallic compound, boride, carbide or silicide of a transition metal, the gap in r²SCAN can be too wide as well as too narrow.", "r²SCAN can choose the wrong magnetic order, or give one to a crystal that really has none."], "values": {"formation_energy_eV_per_atom": -0.268, "energy_above_hull_meV_per_atom": 22, "cohesive_energy_eV_per_atom": 5.83, "band_gap_eV": 0.37, "gap_is_direct": false, "least_direct_gap_eV": 1.17, "density_g_per_cm3": 12.36, "volume_Å3_per_atom": 15.44, "magnetic_order": "ferromagnetic", "kind_of_order_is_decided_in_this_method": true, "net_moment_μB_per_formula_unit": 2.0, "formation_energy_with_spin_orbit_eV_per_atom": -0.266, "band_gap_with_spin_orbit_eV": 0.34, "dimensions_of_bonding": 3, "is_polar": false, "nearest_neighbours_Å": {"Co–Sn": 2.72, "Ta–Co": 2.72, "Ta–Ru": 2.72}, "neighbours": {"Ta": "4 Co at 2.72 Å, 4 Ru at 2.72 Å and 6 Sn at 3.14 Å", "Co": "4 Sn at 2.72 Å, 4 Ta at 2.72 Å and 6 Ru at 3.14 Å", "Ru": "4 Ta at 2.72 Å, 4 Sn at 2.72 Å and 6 Co at 3.14 Å", "Sn": "4 Co at 2.72 Å, 4 Ru at 2.72 Å and 6 Ta at 3.14 Å"}, "lowest_mixture_of_other_formulas": [{"formula": "Ta2Ru3Sn2", "space_group": "R3m", "share_of_atoms": 0.583, "formation_energy_eV_per_atom": -0.39, "structure_is_from": "OQMD"}, {"formula": "TaCoSn", "space_group": "F-43m", "share_of_atoms": 0.25, "formation_energy_eV_per_atom": -0.248, "structure_is_by_analogy": true}, {"formula": "Co", "share_of_atoms": 0.167}], "energy_above_that_mixture_meV_per_atom": 22}, "structure": {"cell": {"a": 6.274}, "sites": [["Ta", "4a", 0, 0, 0], ["Co", "4c", 0.25, 0.25, 0.25], ["Ru", "4d", 0.75, 0.75, 0.75], ["Sn", "4b", 0.5, 0.5, 0.5]], "relaxed_in": "r²SCAN", "before_relaxation": {"source": "a calculated one from the Open Quantum Materials Database", "space_group": "F-43m", "cell": {"a": 6.319}, "sites": [["Ta", "4a", 0, 0, 0], ["Co", "4c", 0.25, 0.25, 0.25], ["Ru", "4d", 0.75, 0.75, 0.75], ["Sn", "4b", 0.5, 0.5, 0.5]]}}, "notes_on_the_results": {"notes": ["The formation energy is relative to bcc Ta, ferromagnetic fcc Co (lower in r²SCAN than its usual form), hcp Ru and grey Sn.", "The band gap is indirect, from a point near k = (0.39, 0.39, 0.01) to X. Both edges of the gap belong to the majority spin. The least direct gap within one spin lies at a point near k = (0.67, 0.67, 0). Here k is in the reciprocal axes of the conventional cell."]}, "run_times": {"relaxation_and_ground_state": ["The learned potential PET-OMat, first guess at the structure, which DFT may not use (4 atoms): 8 s on 4 vCPUs (AMD EPYC).", "r²SCAN single point, 11 runs: from 4 s (4 atoms, 6×6×6 k-mesh, light settings) to 20 s (16 atoms, 64 k-points, spin-polarised, light settings) on 4 vCPUs, summing to 99 s.", "r²SCAN relaxation (4 atoms, 7×7×7 k-mesh, spin-polarised, 4 steps): 8 s on 4 vCPUs (Intel Xeon).", "r²SCAN relaxation (8 atoms, 338 k-points, spin-polarised, 4 steps): 11 s on 16 vCPUs (AMD EPYC).", "r²SCAN single point (4 atoms, 6×6×6 k-mesh, spin-polarised, light settings): 5 s on 4 vCPUs (AMD EPYC).", "r²SCAN single point with band energies, 4 runs (4 atoms, spin-polarised): from 8 s (6×6×6 k-mesh, bands at 14 k-points) to 12 s (9×9×9 k-mesh, bands at 74 k-points) on 4 vCPUs, summing to 39 s.", "r²SCAN+SOC single point with band energies (4 atoms, 6×6×6 k-mesh, bands at 14 k-points): 14 s on 4 vCPUs (Intel Xeon).", "Together these used 14 vCPU-minutes."]}}